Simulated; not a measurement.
{"formula": "ZnTe", "space_group": "F-43m", "property": "the elastic constants, and the bulk, shear and Young's moduli", "method": {"name": "small strains, starting from the crystal as relaxed in AM05", "program": "VASP 6.6.1", "run_in": "AM05", "as_run": ["VASP strained the relaxed crystal, in AM05."], "in_general": "The cell is strained slightly along each independent direction, its atoms are relaxed, and the elastic constants are read from the stresses, in the ground state's own method and magnetic order. The moduli are Hill's means for a dense polycrystal at 0 K. They say how a perfect crystal gives at first, and nothing of when it yields or breaks. Our DFT code, VASP or ABINIT gives the forces and stresses, and our own scripts fit the constants to them. Outside our DFT code they also relax the atoms, and they correct VASP's stress for its cutoff."}, "notes": ["VASP strained the relaxed crystal, in AM05."], "structure": {"cell": {"a": 6.094}, "sites": [["Zn", "4a", 0, 0, 0], ["Te", "4c", 0.25, 0.25, 0.25]], "relaxed_in": "AM05", "starting_structure": "a measured one from the Crystallography Open Database"}, "values": {"bulk_modulus_in_GPa": 47, "shear_modulus_in_GPa": 25, "Young's_modulus_in_GPa": 63}, "notes_on_the_results": {"notes": ["Elastic constants in GPa (atoms relaxed under strains of about 1%): C₁₁ = 68.7, C₁₂ = 36.4, C₄₄ = 32.9.", "A polycrystal, by Hill's mean: bulk modulus 47.1 GPa, shear modulus 24.7 GPa, Young's modulus 63.1 GPa, Poisson's ratio 0.28."]}, "run_times": {"this_calculation": ["The learned potential PET-OMat, finite-difference Hessian to precondition DFT's relaxation, 2 runs (2 atoms): 8 s each on 4 vCPUs (AMD EPYC).", "VASP, AM05 relaxation in a fixed cell for the elastic constants, 2 runs (2 atoms, 7×7×7 k-mesh, 2 steps): 20 to 23 s each on 16 vCPUs (AMD EPYC).", "Together these used 13 vCPU-minutes."]}}